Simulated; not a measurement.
{"material": "amorphous Si₀.₉Hf₀.₁O₂ on Ge", "family": "amorphous insulators on silicon, germanium and other cubic channels", "design": {"channel": "Ge", "host": "Si", "guest": "Hf", "share": 0.1, "nitrogen": 0}, "what": "band alignment of amorphous Si₀.₉Hf₀.₁O₂ and Ge(001), as the mean of 10 stacks", "method": "A stack is periodic, with two abrupt interfaces on Ge(001), and has no native oxide, interlayer, hydrogen or fixed charge. The insulator has just enough extra anions to take the electrons of the faces' cut bonds. The insulator was melted and quenched between the faces by the learned potential PET-MAD, with every mass set to 25 u, under restraints that keep the channel whole, its back bonds free of anions, the anions apart and the film unpolarised. Then r²SCAN relaxed it for up to about eight steps at one k-point, with the channel's inner planes held, and lined up the two sides by the potentials at their atoms. The insulator's edges are medians over 6 cells of the glass alone, which PET-MAD quenched and r²SCAN relaxed. They are from PBE0 with 1/ε∞ of exact exchange, in one snapshot of PET-MAD's zero-point and 300 K vibrations. The channel's edges are HSE06's at r²SCAN's lattice, with the valence edge raised as spin–orbit coupling raises r²SCAN's. The code is our DFT code, but for the channel's lattice and spin–orbit shift and the glass's ε∞, which are VASP's. The optical permittivity is from r²SCAN in VASP.", "check_against_measurements": {"summary": "This method failed its check, against internal photoemission from one group on 12 channels and photoemission from seven groups on silicon. Between channels, a change in the insulator's conduction edge over the channel's valence edge was 0.68 eV off (root mean square), where 0.5 was allowed and predicting no change gives 0.70. A change of insulator was 0.69 eV off for electrons, against 0.64, and 0.87 for holes, against 0.92. Without silica, both were about twice as far off as predicting no change. Against internal photoemission, the conduction edges of insulators other than silica lay 0.5 eV too low on silicon, on average, and 0.5 eV too high on germanium. Barriers for holes were 0.7 eV too high on average, and Al₂O₃'s and HfO₂'s on silicon 0.9 to 2.3 eV too high. Nine of the alloy channels weren't compared, SiGe among them. The channel's gap, which the barrier for electrons subtracts, is unchecked, as are the density, the permittivity and the bonds.", "properties": {}}, "caveats": ["The potential feels no long-range field, and it sets where the ions near the interface end up, and so the interface's dipole. Melting eight pairs again in r²SCAN moved their mean barriers by up to 0.7 eV, and the standard errors leave that out.", "A stack has a gap if r²SCAN gives it over 0.3 eV at its one k-point. The others are averaged in, and the mean is unsound if they are the majority.", "By our own rule, a cell is partly crystallised if its cations' strongest Bragg peak is over half a perfect crystal's. Glassy ones have 0.15 to 0.4 of it, and some lie between.", "The hybrid's gaps of these glasses can miss those of real films by about 2 eV either way. Silica's is 9.9 eV against a measured 8.9 (Afanas'ev and Stesmans, 2000)."], "percent_of_stacks_with_a_gap": 80.0, "channel_gap_ev": 0.618, "values": {"electron_barrier_ev": 4.403, "hole_barrier_ev": 4.111, "insulator_gap_ev": 9.132, "density_g_cm3": 2.778, "optical_permittivity": 2.253}, "standard_errors_of_sampling": {"electron_barrier_ev": 0.186, "hole_barrier_ev": 0.246, "insulator_gap_ev": 0.124, "density_g_cm3": 0.078, "optical_permittivity": 0.043}, "standard_deviation_between_stacks_ev": 0.547, "with_the_glass_edges_from": {"r2scan": {"electron_barrier_ev": 3.479, "hole_barrier_ev": 1.831}, "hse06": {"electron_barrier_ev": 3.779, "hole_barrier_ev": 2.675}, "dielectric_dependent_pbe0_at_rest": {"electron_barrier_ev": 4.786, "hole_barrier_ev": 4.341}}, "partly_crystallised_but_counted_with_the_rest": {"stacks": "0 of 10", "cells_of_the_glass": "0 of 6"}, "definitions": "The barrier for holes is the channel's valence edge less the insulator's, and that for electrons is the insulator's conduction edge less the channel's. By our own rule, the glass's valence edge passes over one filled level for every 20 anions, which in oxides usually puts it 0.2 to 0.7 eV under the highest, and with nitrogen can put it further. Its conduction edge passes over up to as many empty levels that are spread over fewer than ten atoms.", "run_times": ["r²SCAN and HSE06 on the channel's crystal in our DFT code (8 atoms): 44 s on 16 vCPUs (Intel Xeon).", "melt, quench and vibrations of the glass with PET-MAD, 6 runs (114 atoms): 2,569 to 2,647 s each on 4 vCPUs (AMD EPYC).", "r²SCAN relaxation of the glass in our DFT code, 6 runs (114 atoms): 123 to 323 s each on 16 vCPUs (AMD EPYC, Intel Xeon).", "levels of the glass in our DFT code, once with HSE06 and twice with dielectric-dependent PBE0, 6 runs (114 atoms): 223 to 369 s each on 16 vCPUs (AMD EPYC, Intel Xeon).", "melt and quench of the insulator on the channel with PET-MAD, 10 runs (245 atoms): 665 to 1,480 s each on 16 vCPUs (AMD EPYC, Intel Xeon).", "r²SCAN relaxation of the stack in our DFT code, 10 runs (245 atoms): 317 to 953 s each on 16 vCPUs (AMD EPYC, Intel Xeon)."]}